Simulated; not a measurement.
{"formula": "SrMoO4", "space_group": "I4_1/a", "property": "the band gap as a Kohn–Sham gap plus an explicit derivative discontinuity", "method": {"name": "the GLLB-SC potential, starting from the crystal as relaxed in r²SCAN", "program": "GPAW 26.7.0", "run_in": "GLLB-SC", "in_general": "Kuisma and colleagues' potential (2010) models exact exchange, and jumps when an electron is added. It runs self-consistently on the ground state's structure, in any antiferromagnetic order, without spin–orbit coupling. Against measured gaps (Tran and Blaha's list, 2017), at measured cells, ours err by 0.35 eV without bias for 29 common s–p semiconductors. They average 0.8 eV too high for 19 wide-gap insulators, and 0.9 too low for four copper(I) compounds. GPAW gives the levels and the discontinuity, and our own scripts find the band edges. Any check in JDFTx uses pseudopotentials from an atomic solver of our own, since it can't read GPAW's files."}, "structure": {"origin_choice": 2, "cell": {"a": 5.411, "c": 11.987}, "sites": [["Sr", "4a", 0, 0.25, 0.125], ["Mo", "4b", 0, 0.25, 0.625], ["O", "16f", 0.138, 0.0137, 0.7065]], "relaxed_in": "r²SCAN", "starting_structure": "a measured one from the Crystallography Open Database"}, "values": {"band_gap_in_GLLB-SC_in_eV": 6.0, "excess_of_the_least_direct_gap_over_the_band_gap_in_GLLB-SC_in_eV": 0}, "notes_on_the_results": {"notes": ["Band gap in GLLB-SC, by GPAW, on the structure that r²SCAN gave: 6.00 eV, direct, at Γ.", "The Kohn–Sham levels lie 4.59 eV apart, and the derivative discontinuity raises the empty ones by 1.41 eV.", "Band gap in r²SCAN itself, by our DFT code in the ground state: 4.16 eV, direct, at Γ."]}, "run_times": {"this_calculation": ["GPAW, GLLB-SC ground state and band-edge search (12 atoms, 75 k-points): 1.8 min on 16 vCPUs (AMD EPYC)."]}}